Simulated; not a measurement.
{"formula": "Rb3CeNd2Se6", "space_group": "C2/m", "property": "orbital make-up of the electronic states", "method": {"name": "r²SCAN+rVV10, with Löwdin's projections of the states", "program": "our DFT code", "known_error": "In our tests on 61 crystals, our DFT code and VASP agreed within 0.05 eV on a centre and 1 point on a share nine times in ten, but another choice of orbitals often changes a share by 10 to 60% of itself, and typically moves a centre by 0.1 eV, or by 0.3 for an early metal's d and 0.7 for a metal's p."}, "notes": ["Our DFT code projects the states on free atoms' orbitals, made orthogonal by Löwdin's method, and our own script averages over energy, so counts and shares are approximate.", "A shell's centre is the mean energy of the middle 80% of its filled states, over all its element's atoms, and its marks are the means around their 10% and 90% points. Its count includes its share of the bonds, so a formally empty shell has one too.", "Energies are from the valence-band top, and states are counted down to −12 eV, or −17 for Rb 4p, Ce 5d, Nd 5d and Se 4p. A shell may have gaps between its marks, so its centre is a mean and needn't be a level. Weight in a distant band can pull a mark far out, and the centre too.", "The shares of the highest filled and the lowest empty state are means over any states that are degenerate with them. Those within 0.3 eV can differ, since a flatter band nearby can outweigh that state.", "The rest of the states lies in shells that aren't named, such as most elements' outer s, or in no orbital, as between the atoms. Most metals' empty p shells aren't projected on, so their neighbours' counts and shares take in part of that weight.", "The d shells of Ce and Nd are wide enough to take in part of the neighbours' states, so their weight in the filled states can be too high.", "These states are calculated without spin–orbit coupling, which would split Ce 4f, Rb 4p and Se 4p.", "The remaining notes are on the crystal's structure and ground state.", "Nd is calculated as trivalent, with its 4f electrons held in the core, so their moment and levels are left out. Its PAW file is pslibrary's, regenerated with an added f projector that was set by agreement with VASP.", "r²SCAN leaves the 4f electron of trivalent Ce at the Fermi level, which can make an insulator a metal. A partly filled 4f shell has several states in r²SCAN, and a calculation can end in one that is up to 0.1 eV per atom above the lowest.", "r²SCAN+rVV10 can choose the wrong magnetic order, or give one to a crystal that really has none."], "caution": "The crystal's structure or ground state is in some doubt; see the notes after the results.", "structure": {"cell": {"a": 7.545, "b": 13.067, "c": 8.288, "beta": 107.66}, "sites": [["Rb", "2a", 0, 0, 0], ["Rb", "4g", 0, 0.3335, 0], ["Ce", "2d", 0, 0.5, 0.5], ["Nd", "4h", 0, 0.1667, 0.5], ["Se", "4i", 0.233, 0, 0.7034], ["Se", "8j", 0.2352, 0.3326, 0.7035]], "relaxed_in": "r²SCAN+rVV10", "starting_structure": "a calculated one from the Alexandria database"}, "values": {"filled_shells": {"Rb 4p": {"electrons_per_atom": 6.0, "centre_eV": -11.65, "lower_mark_eV": -12.1, "upper_mark_eV": -11.5}, "Ce 5d": {"electrons_per_atom": 1.7, "centre_eV": null, "lower_mark_eV": null, "upper_mark_eV": -2.4}, "Ce 4f": {"electrons_per_atom": 1.2, "centre_eV": -0.21, "lower_mark_eV": -2.0, "upper_mark_eV": 0.0}, "Nd 5d": {"electrons_per_atom": 1.8, "centre_eV": null, "lower_mark_eV": null, "upper_mark_eV": -2.4}, "Se 4p": {"electrons_per_atom": 4.9, "centre_eV": -2.65, "lower_mark_eV": -3.6, "upper_mark_eV": -1.8}}, "shares_within_0.3_eV_of_the_valence_band_top_percent": {"Ce 4f": 99}, "shares_within_0.3_eV_of_the_conduction_band_bottom_percent": {"Ce 4f": 73, "Nd 5d": 15, "Ce 5d": 4, "Se 4p": 3, "the rest": 5}, "shares_of_the_highest_filled_state_percent": {"Ce 4f": 100}, "shares_of_the_lowest_empty_state_percent": {"Nd 5d": 52, "Ce 5d": 24, "Se 4p": 7, "the rest": 18}, "other_spins_edge_below_the_valence_band_top_eV": 1.43, "other_spins_edge_above_the_conduction_band_bottom_eV": 0.05, "top_and_bottom_have_opposite_spins": false}, "ground_state": {"method": "r²SCAN+rVV10", "program": "our DFT code", "energy_above_hull_meV_per_atom": 0, "magnetic_order_without_the_4f_moments_of_Nd": "ferromagnetic", "kind_of_order_is_decided_in_this_method": false}, "notes_on_the_results": {"notes": ["Part of Ce 5d lies far down, among the s bands, which pull its lower mark down to −11.7 eV, and can pull its centre too, which comes out at −3.75 eV, so neither is given as a value.", "Part of Nd 5d lies far down, among the s bands, which pull its lower mark down to −10.8 eV, and can pull its centre too, which comes out at −3.57 eV, so neither is given as a value.", "The highest energy at which Rb 4p holds most of the states is −11.27 eV, and the next band begins 7.15 eV above that.", "The remaining notes are on the crystal's structure and ground state.", "The magnetic order is undecided, since the lowest states are too close to rank with confidence.", "Beside the open 4f shell of trivalent Ce, the gap in r²SCAN+rVV10 usually opens at the 4f levels, and one of this size was typically a third of HSE06's in our tests."]}, "run_times": {"this_property": ["Our DFT code, r²SCAN+rVV10 single point with density of states (12 atoms, 100 k-points, 567-point k-mesh for the density of states, spin-polarised): 3.3 min on 16 vCPUs (Intel Xeon)."]}}